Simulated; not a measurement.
{"material": "amorphous Si₁₅Ge₅Te₄₅S₃₅", "nominal_atomic_percent": {"Ge": 5.0, "S": 35.0, "Si": 15.0, "Te": 45.0}, "how_its_cells_were_made": "A learned potential (a NEP) cooled 6 melts of about 100 atoms (starting temperature 1200 K) at 0.7 K/ps, under 0.3 GPa, and another, PET-MAD, annealed them. VASP, in r²SCAN+rVV10 without spin, then relaxed each glass's atoms and volume at 0 K. The melts were cooled under a load, which was chosen to bring six trial glasses near their measured densities. So fast a quench leaves more disorder than a real glass has, and the composition may really crystallise or unmix.", "caution": "Some of these results are doubtful; see the notes after them.", "cell": "Number 6 of 6. One cell's values scatter about the glass's.", "atoms_in_the_cell": {"Ge": 5, "S": 35, "Si": 15, "Te": 45}, "structure": {"method": "A learned potential's quench, last relaxed in r²SCAN+rVV10 by our DFT code.", "cubic_cell_side_angstrom": 14.729, "positions_angstrom": {"Ge": [[12.6, 8.34, 2.73], [4.82, 0.88, 5.32], [8.22, 0.08, 5.03], [11.5, 8.45, 10.41], [11.44, 0.72, 4.26]], "S": [[6.97, 10.84, 0.98], [5.03, 1.19, 3.08], [13.31, 8.13, 11.63], [12.18, 1.18, 6.32], [1.13, 7.71, 0.95], [6.75, 14.44, 0.62], [10.39, 11.7, 0.85], [7.29, 13.15, 3.9], [10.25, 1.88, 14.7], [13.66, 13.78, 0.56], [11.41, 14.41, 9.34], [4.15, 8.41, 2.43], [1.72, 11.49, 0.74], [9.43, 1.46, 3.76], [4.46, 12.44, 2.42], [10.13, 5.28, 1.12], [4.17, 5.74, 0.52], [12.96, 1.63, 2.92], [4.58, 12.4, 13.54], [7.45, 3.55, 1.71], [9.39, 2.01, 8.34], [0.6, 13.69, 3.36], [11.81, 13.34, 3.67], [10.36, 8.62, 2.67], [7.2, 7.12, 1.48], [8.78, 0.64, 11.62], [11.27, 2.69, 11.34], [6.85, 1.39, 6.14], [2.44, 14.65, 0.49], [12.89, 9.12, 0.6], [9.5, 13.64, 6.49], [8.0, 12.21, 12.95], [9.5, 9.03, 13.97], [3.86, 8.97, 13.83], [8.31, 3.89, 13.05]], "Si": [[13.42, 14.28, 2.64], [8.31, 5.46, 2.23], [9.05, 3.63, 0.31], [3.26, 7.67, 0.62], [5.24, 6.6, 2.18], [0.14, 5.81, 0.92], [8.73, 10.93, 14.5], [10.21, 1.25, 10.16], [3.42, 12.76, 0.57], [0.9, 13.38, 1.27], [10.84, 9.6, 0.83], [10.59, 0.44, 7.52], [6.51, 12.49, 14.45], [5.89, 14.05, 2.53], [9.64, 2.28, 12.7]], "Te": [[1.52, 2.83, 4.92], [9.83, 6.63, 11.23], [13.2, 10.07, 4.52], [1.19, 0.31, 7.25], [2.59, 2.22, 12.34], [10.64, 4.59, 5.51], [2.57, 4.31, 9.99], [1.31, 3.64, 1.41], [11.86, 7.61, 7.83], [4.33, 9.75, 6.14], [11.06, 10.98, 9.95], [13.52, 5.29, 9.8], [0.24, 10.84, 11.83], [4.55, 5.98, 10.99], [1.22, 9.63, 4.97], [3.87, 13.23, 5.79], [0.01, 2.13, 9.06], [5.11, 5.18, 4.27], [4.47, 7.95, 8.34], [5.0, 1.01, 11.64], [14.35, 4.41, 7.22], [3.6, 2.68, 6.83], [14.05, 12.95, 6.97], [14.3, 2.7, 13.91], [6.85, 4.59, 9.75], [1.8, 12.81, 10.55], [5.86, 2.09, 9.26], [4.42, 10.03, 10.32], [13.75, 5.36, 13.41], [12.42, 11.83, 12.2], [6.75, 9.08, 5.03], [0.85, 10.74, 7.5], [13.38, 5.88, 2.97], [4.46, 13.69, 8.45], [0.55, 0.3, 11.6], [2.26, 5.31, 3.85], [7.65, 8.45, 7.86], [7.57, 8.15, 10.86], [2.38, 8.02, 12.02], [2.03, 6.19, 7.68], [10.14, 5.4, 8.09], [8.36, 6.01, 4.68], [6.24, 11.69, 8.98], [0.32, 7.63, 9.72], [10.06, 9.51, 6.82]]}}, "density": {"method": "The volume that VASP's r²SCAN+rVV10 gave after the learned potential's quench.", "known_error": "It was about 4% under the measured density in 32 chalcogenide glasses and films.", "g_per_cm3": 3.97}, "thermal_conductivity": {"method": "Calculated by the harmonic theory of Allen and Feldman, in r²SCAN+rVV10 without spin, by our plane-wave PAW DFT code. That relaxed the cell's atoms again at its volume, to 0.003 eV/Å, and found its force constants by perturbation theory, at 300 eV and Γ. They were interpolated to 4×4×4 wavevectors. The long-ranged forces of the Born charges are left out in this cell, and the levels there are smeared by 0.05 eV. A mode's diffusivity sums its couplings to the others by the heat flux, and we gave that sum's delta function a Gaussian's standard deviation of 0.46 meV, which is four spacings of the lower half of the modes. The modes have Bose–Einstein statistics, and the structure is frozen at every temperature. Anharmonicity, the long free paths of sound waves, any electrons' heat and a film's interfaces are left out.", "known_error": "It usually reads low, and it failed its check on changes. For about 35 chalcogenide glasses and films at room temperature, it gave a median of about 0.75 of the measured value, and 0.6 to 1.15 for eight in ten. Most bulk selenides read about 0.7, as did Ge₂Sb₂Te₅, the best-measured film, while one laboratory's films and two Te-rich glasses mostly read high. It followed the changes among bulk Ge–Ga–Se glasses, but among like tellurides it did worse than assuming none. Other temperatures are unchecked, and many such glasses soften or crystallise below 600 K.", "cautions": ["Some of these results are doubtful; see the notes after them."], "at_300_k_w_per_m_k": 0.145, "along_x_y_and_z_at_300_k_w_per_m_k": [0.184, 0.114, 0.137], "by_temperature_w_per_m_k": {"100 K": 0.126, "150 K": 0.136, "200 K": 0.14, "250 K": 0.143, "300 K": 0.145, "400 K": 0.147, "500 K": 0.148, "600 K": 0.149}, "notes_on_the_results": {"cautions": ["In this cell, halving or doubling the Gaussian changes the value at 300 K by 11%.", "Its response to a field was very uneven, or off by over 10% by the program's estimate, so it was run again without the field."]}}, "notes_on_the_results": {"caution": ["Some or all of this glass's cells have partly unmixed, into domains about as wide as a cell. So the values can depend on the cell's size, and needn't be a uniform glass's. "]}, "run_times": ["r²SCAN+rVV10 relaxation, perturbation theory with a field and Allen–Feldman sums in our DFT code (100 atoms): 821 s on 16 vCPUs (AMD EPYC).", "r²SCAN+rVV10 relaxation, perturbation theory and Allen–Feldman sums in our DFT code (100 atoms): 829 s on 16 vCPUs (AMD EPYC)."]}